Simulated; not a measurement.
{"material": "amorphous SiO₂/largely crystalline HfO₂ with an oxide layer of Ta", "family": "dipole layers between amorphous silica and largely crystalline hafnia", "design": {"dopant": "Ta", "codopant": null, "share": 50}, "added_cations_1e14_per_cm2": {"Ta": 7.26}, "method": "Learned potentials made this structure. NEP89 quenched the two films, and PET-MAD relaxed them, and then, with every mass set to 25 u, melted the middle of the stack at 5000 K, held it at 3200 K for 4.5 ps, cooled it to 1400 K in 9 ps and then to 100 K, and relaxed it. r²SCAN at 500 eV (PAW, Γ point, dipole correction) then relaxed it for up to 12 steps, towards 0.12 eV/Å. Atoms tagged 0 stayed where the potentials put them, and those tagged 2 moved as one body. The undoped stacks' and crystalline oxides' values were calculated beforehand in the DFT code, with the same PAW files. A threshold shift is the vacuum step of a blank, which is the same stack with a layer of HfO₂, less this stack's.", "check_against_measurements": "This method missed its check: for six elements, differences between mean shifts were 0.32 V off, where 0.25 was allowed and predicting no change gives 0.44. That supports a large change's direction, and not its size. The other quantities are unchecked.", "limits": "There is no silicon channel, gate metal or fixed charge, and the layer was put at the interface by hand. The potentials have no explicit long-range electrostatics. PET-MAD's energies favour large dipoles more than r²SCAN's do, so it probably exaggerates differences between layers. The slab's free faces can set its gap. The melt's height is fixed by an assumed volume for each oxide, which the added thickness mostly repeats.", "note": "This is one small glass. Its step scatters from glass to glass by 0.6 to 1.2 V, depending on the layer, so only the mean of many is a prediction. A state's shares are as the DFT code divides it among the atoms, and another division would give other shares.", "zero_of_the_shifts": "The blank only adds HfO₂ to HfO₂, which should shift nothing, yet its vacuum step lies 0.26 ± 0.05 V from that of the stack with no layer, for an unknown cause. So the zero of these shifts is unsure by about that much, and those from the blank were mostly more negative than the measured ones. This layer's mean shift is negative from the blank and positive from the stack with no layer, so the calculation doesn't show which way it moves a threshold.", "threshold_shift_of_all_cells_V": {"mean": -0.119, "standard_error": 0.067, "cells": 127, "mean_from_the_stack_with_no_layer": 0.142}, "r2SCAN": {"vacuum_step_hafnia_less_silica_eV": -1.425, "slab_gap_eV": 4.06, "highest_filled_state_shares": {"Si": 0.0, "O": 0.94, "Hf": 0.06, "Ta": 0.0}, "lowest_empty_state_shares": {"Si": 0.01, "O": 0.35, "Hf": 0.07, "Ta": 0.57}, "threshold_shift_V": -0.048, "largest_force_left_eV_per_angstrom": 0.875, "dopants": {"Ta": {"effective_coordination_number": 4.73, "oxygen_bond_angstrom": 1.917, "share_of_its_oxygens_on_Si": 0.26, "share_of_its_oxygens_on_Hf": 0.58}}, "Si_O_Si_bridges": 44, "oxygens_on_one_Si": 8, "O_O_bonds": 0}, "structure_from_the_learned_potentials": {"cell_angstrom": [10.5, 10.5, 30.0], "elements": "Si Si O O O O O Si O O Si O O O Si O O O Si O O Si Si O O O O Si O O O O Si O Si O Si O Si O O O O O Si O Si Si Si O O Si Si O O O O O O Si O O O O O Si O Si Si O Si O O O O Hf O Hf Hf Hf O O O O O O Hf Hf Hf O O O Hf Hf Hf O O O O O Hf O O O O Hf Hf O O Hf O Hf O O O Hf Hf O O O Hf Hf O O Hf O Hf Hf O Hf O Hf O O O O O O O O O O O O Ta Ta O Ta O O O O O Ta O O O Ta O Ta O O Ta Ta O O O O O O O O", "tags": "0001110101000000110010010001101100011110110111111000000001011011000101102221221221121121121221121121222211112222121212121211112221221111111122221111111111111111111111111111", "positions_angstrom": [[7.484, 8.54, 6.294], [7.099, 0.85, 6.282], [1.597, 6.34, 5.951], [6.538, 0.591, 18.69], [5.335, 4.794, 12.269], [8.253, 10.416, 11.94], [4.735, 9.194, 8.96], [1.76, 9.093, 11.745], [6.748, 2.186, 5.416], [7.456, 1.601, 13.997], [2.865, 2.581, 6.419], [6.34, 3.605, 7.526], [8.898, 7.745, 6.34], [1.711, 3.65, 5.982], [1.023, 4.974, 6.593], [5.766, 0.5, 7.182], [3.589, 8.141, 15.077], [7.978, 4.7, 11.82], [5.43, 6.338, 6.057], [4.28, 2.982, 5.779], [6.38, 2.631, 11.101], [6.027, 9.98, 8.432], [9.657, 0.68, 8.113], [9.858, 1.856, 11.336], [5.428, 6.012, 7.672], [2.886, 7.628, 7.908], [1.308, 4.886, 8.195], [3.806, 4.23, 12.156], [1.298, 6.328, 10.477], [9.919, 5.189, 6.401], [6.584, 0.435, 9.607], [8.956, 3.873, 14.003], [6.574, 5.019, 8.309], [10.076, 2.051, 8.907], [5.82, 3.424, 5.986], [1.659, 2.485, 10.308], [5.653, 1.256, 10.643], [3.75, 2.988, 13.239], [1.334, 6.168, 12.094], [6.456, 7.503, 5.628], [4.164, 1.431, 10.04], [10.19, 4.387, 10.047], [7.07, 8.876, 7.842], [1.504, 7.703, 12.568], [6.53, 4.242, 11.307], [6.374, 4.922, 9.864], [8.919, 5.177, 13.05], [3.661, 2.736, 14.864], [9.576, 0.232, 11.065], [3.097, 2.569, 8.018], [2.08, 8.963, 5.822], [1.762, 10.338, 6.653], [2.645, 7.499, 6.304], [8.332, 1.097, 7.302], [2.472, 10.2, 8.096], [7.482, 9.965, 5.482], [10.321, 6.966, 8.352], [2.521, 8.854, 10.33], [4.007, 6.961, 5.614], [0.452, 5.676, 9.298], [2.726, 9.911, 12.79], [2.395, 1.121, 5.898], [9.435, 10.273, 9.47], [3.692, 3.867, 10.555], [0.201, 0.15, 6.982], [9.241, 6.435, 7.231], [7.943, 5.784, 7.922], [0.072, 2.791, 10.198], [3.154, 8.936, 8.83], [0.367, 9.888, 11.596], [3.128, 2.617, 9.652], [5.884, 4.93, 5.33], [5.722, 4.249, 22.654], [5.725, 7.75, 22.647], [8.25, 0.756, 22.848], [8.304, 7.878, 20.35], [8.247, 7.754, 22.845], [4.466, 0.749, 24.231], [3.091, 9.868, 19.131], [9.716, 4.252, 24.243], [2.996, 7.746, 22.838], [4.732, 5.446, 20.507], [9.949, 9.141, 20.632], [0.475, 0.762, 22.65], [9.14, 0.808, 19.306], [3.136, 7.794, 19.901], [4.467, 4.247, 24.237], [1.994, 7.768, 16.647], [1.085, 7.708, 20.362], [5.756, 2.501, 24.611], [6.935, 2.513, 21.047], [0.472, 4.25, 22.66], [9.716, 7.752, 24.232], [7.083, 4.338, 20.057], [0.171, 4.494, 20.539], [3.316, 2.495, 24.666], [1.818, 9.681, 20.925], [3.01, 4.067, 15.502], [0.507, 9.504, 24.594], [8.951, 3.74, 20.183], [1.884, 9.5, 23.127], [0.474, 7.748, 22.649], [3.0, 0.752, 22.841], [3.317, 9.497, 24.652], [7.162, 6.201, 21.022], [0.251, 0.484, 20.436], [3.41, 3.972, 20.539], [4.57, 9.762, 20.438], [8.566, 6.007, 24.665], [9.719, 0.753, 24.235], [5.727, 0.76, 22.652], [1.88, 2.5, 23.14], [8.368, 8.654, 18.549], [5.755, 9.5, 24.599], [1.848, 5.77, 21.016], [7.132, 6.002, 23.136], [1.012, 0.959, 16.594], [8.247, 4.253, 22.857], [1.707, 9.69, 15.755], [3.317, 6.002, 24.663], [5.098, 7.577, 17.082], [7.134, 9.504, 23.135], [1.478, 2.824, 20.886], [7.344, 8.878, 13.919], [5.744, 0.893, 20.581], [4.296, 2.25, 20.649], [4.465, 7.747, 24.226], [1.88, 5.997, 23.139], [8.569, 9.503, 24.663], [4.942, 7.455, 20.601], [0.506, 6.004, 24.611], [7.132, 2.503, 23.142], [6.72, 8.784, 16.498], [0.887, 6.009, 16.372], [7.094, 9.371, 21.053], [9.778, 10.436, 16.851], [6.061, 3.406, 18.478], [3.653, 8.96, 17.46], [9.909, 6.506, 20.448], [8.064, 5.605, 18.577], [8.568, 2.502, 24.67], [5.756, 6.001, 24.603], [0.508, 2.499, 24.614], [2.996, 4.248, 22.854], [3.351, 9.902, 14.553], [8.656, 2.485, 15.223], [5.059, 2.535, 15.706], [5.665, 1.934, 17.44], [1.139, 8.169, 18.391], [5.847, 7.49, 18.885], [4.141, 1.078, 18.077], [5.516, 0.28, 11.92], [2.625, 5.282, 12.519], [9.442, 5.467, 17.383], [1.206, 2.913, 16.98], [1.38, 0.538, 18.69], [6.083, 6.414, 15.697], [8.272, 10.392, 17.93], [3.057, 4.084, 18.626], [6.816, 0.022, 13.257], [8.246, 6.409, 13.8], [7.51, 1.491, 16.621], [2.1, 4.573, 17.103], [7.505, 7.488, 15.255], [8.981, 7.009, 16.348], [5.144, 10.422, 14.446], [2.792, 1.353, 15.167], [8.884, 3.913, 16.574], [10.455, 5.525, 12.63], [0.449, 4.918, 18.522], [10.237, 1.659, 15.089], [3.352, 6.333, 17.128]]}, "structure_after_r2SCAN": {"cell_angstrom": [10.5, 10.5, 30.0], "elements": "Si Si O O O O O Si O O Si O O O Si O O O Si O O Si Si O O O O Si O O O O Si O Si O Si O Si O O O O O Si O Si Si Si O O Si Si O O O O O O Si O O O O O Si O Si Si O Si O O O O Hf O Hf Hf Hf O O O O O O Hf Hf Hf O O O Hf Hf Hf O O O O O Hf O O O O Hf Hf O O Hf O Hf O O O Hf Hf O O O Hf Hf O O Hf O Hf Hf O Hf O Hf O O O O O O O O O O O O Ta Ta O Ta O O O O O Ta O O O Ta O Ta O O Ta Ta O O O O O O O O", "tags": "0001110101000000110010010001101100011110110111111000000001011011000101102221221221121121121221121121222211112222121212121211112221221111111122221111111111111111111111111111", "positions_angstrom": [[7.484, 8.54, 6.294], [7.099, 0.85, 6.282], [1.597, 6.34, 5.951], [6.892, 1.184, 18.912], [5.428, 4.87, 12.229], [8.345, 10.31, 11.904], [4.735, 9.194, 8.96], [1.827, 9.1, 11.761], [6.748, 2.186, 5.416], [8.07, 1.02, 14.326], [2.865, 2.581, 6.419], [6.34, 3.605, 7.526], [8.898, 7.745, 6.34], [1.711, 3.65, 5.982], [1.023, 4.974, 6.593], [5.766, 0.5, 7.182], [3.659, 8.278, 15.009], [8.08, 4.713, 11.764], [5.43, 6.338, 6.057], [4.28, 2.982, 5.779], [6.472, 2.671, 11.074], [6.027, 9.98, 8.432], [9.657, 0.68, 8.113], [9.89, 1.833, 11.322], [5.428, 6.012, 7.672], [2.886, 7.628, 7.908], [1.308, 4.886, 8.195], [3.9, 4.312, 12.123], [1.278, 6.331, 10.49], [9.919, 5.189, 6.401], [6.604, 0.422, 9.608], [8.954, 3.595, 13.851], [6.574, 5.019, 8.309], [10.076, 2.051, 8.907], [5.82, 3.424, 5.986], [1.694, 2.482, 10.298], [5.737, 1.279, 10.675], [3.884, 3.12, 13.256], [1.374, 6.17, 12.103], [6.456, 7.503, 5.628], [4.232, 1.458, 10.079], [10.214, 4.371, 10.046], [7.07, 8.876, 7.842], [1.504, 7.716, 12.576], [6.616, 4.276, 11.287], [6.411, 4.955, 9.86], [9.024, 4.995, 13.044], [3.896, 2.972, 14.882], [9.646, 0.212, 11.045], [3.097, 2.569, 8.018], [2.08, 8.963, 5.822], [1.762, 10.338, 6.653], [2.645, 7.499, 6.304], [8.332, 1.097, 7.302], [2.472, 10.2, 8.096], [7.482, 9.965, 5.482], [10.321, 6.966, 8.352], [2.562, 8.826, 10.341], [4.007, 6.961, 5.614], [0.452, 5.672, 9.302], [2.818, 9.94, 12.774], [2.395, 1.121, 5.898], [9.484, 10.252, 9.455], [3.731, 3.893, 10.542], [0.201, 0.15, 6.982], [9.241, 6.435, 7.231], [7.943, 5.784, 7.922], [0.104, 2.778, 10.194], [3.154, 8.936, 8.83], [0.462, 9.922, 11.58], [3.172, 2.62, 9.66], [5.884, 4.93, 5.33], [6.077, 4.669, 22.682], [6.08, 8.169, 22.675], [8.605, 1.176, 22.876], [8.774, 8.373, 20.267], [8.602, 8.174, 22.873], [4.821, 1.169, 24.259], [3.454, 10.136, 19.074], [10.07, 4.672, 24.271], [3.351, 8.166, 22.866], [5.248, 5.905, 20.436], [10.363, 9.567, 20.607], [0.83, 1.182, 22.678], [9.589, 1.465, 19.543], [3.609, 8.158, 19.964], [4.822, 4.667, 24.265], [2.249, 8.044, 16.643], [1.484, 8.129, 20.413], [6.111, 2.921, 24.639], [7.156, 2.978, 21.062], [0.826, 4.669, 22.688], [10.071, 8.172, 24.26], [7.303, 4.837, 20.065], [0.462, 4.858, 20.514], [3.671, 2.915, 24.694], [2.241, 10.099, 20.954], [3.278, 4.328, 15.52], [0.862, 9.924, 24.622], [9.188, 4.304, 20.388], [2.239, 9.92, 23.155], [0.829, 8.168, 22.678], [3.355, 1.172, 22.869], [3.672, 9.917, 24.68], [7.572, 6.693, 21.01], [0.821, 1.062, 20.462], [3.796, 4.659, 20.596], [4.965, 10.177, 20.42], [8.921, 6.427, 24.693], [10.074, 1.173, 24.263], [6.082, 1.179, 22.68], [2.235, 2.919, 23.168], [8.701, 9.339, 18.483], [6.11, 9.92, 24.627], [2.229, 6.136, 21.033], [7.487, 6.422, 23.164], [1.416, 1.31, 16.545], [8.602, 4.672, 22.885], [1.875, 9.914, 15.773], [3.672, 6.422, 24.691], [5.384, 7.756, 17.139], [7.489, 9.924, 23.163], [1.586, 3.051, 20.882], [7.197, 8.544, 13.613], [5.806, 1.534, 20.64], [4.368, 2.807, 20.881], [4.82, 8.167, 24.254], [2.234, 6.416, 23.167], [8.924, 9.923, 24.691], [5.513, 8.099, 20.607], [0.861, 6.424, 24.639], [7.487, 2.923, 23.17], [6.803, 8.83, 16.212], [1.124, 6.299, 16.393], [7.405, 9.6, 21.061], [9.886, 11.449, 16.832], [6.178, 3.824, 18.549], [3.983, 9.237, 17.375], [10.328, 6.922, 20.332], [8.304, 5.699, 18.422], [8.923, 2.922, 24.698], [6.11, 6.421, 24.631], [0.863, 2.919, 24.642], [3.351, 4.668, 22.882], [3.502, 10.05, 14.517], [9.145, 2.357, 15.241], [5.309, 2.809, 15.702], [5.913, 2.365, 17.474], [1.589, 8.563, 18.453], [6.316, 7.918, 18.844], [4.506, 1.396, 18.27], [5.688, 0.384, 12.005], [2.73, 5.368, 12.485], [9.703, 5.609, 17.237], [1.61, 3.173, 17.043], [1.774, 0.834, 18.651], [6.277, 6.349, 15.911], [8.598, 11.152, 18.223], [3.279, 4.496, 18.735], [6.996, -0.138, 13.296], [8.356, 6.138, 13.922], [7.694, 1.908, 16.765], [2.394, 4.883, 17.141], [7.6, 7.404, 15.185], [9.152, 7.182, 16.283], [5.312, 10.481, 14.451], [3.11, 1.547, 15.217], [9.36, 4.028, 16.374], [10.564, 5.415, 12.685], [0.66, 5.105, 18.467], [10.867, 1.953, 14.851], [3.585, 6.591, 17.152]]}, "run_times": ["melt and quench of 2 cells with the learned potential PET-MAD, 64 runs (172 atoms): 2,169 to 5,211 s each on 4 vCPUs (AMD EPYC, Intel Xeon).", "r²SCAN relaxation, 128 runs (172 atoms): 123 to 933 s each on 16 vCPUs (AMD EPYC, Intel Xeon).", "HSE06 single point, 4 runs (172 atoms): 501 to 856 s each on 16 vCPUs (AMD EPYC, Intel Xeon)."]}